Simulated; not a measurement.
{"formula": "Sr2AuGa3", "space_group": "Pmm2", "property": "orbital make-up of the electronic states", "method": {"name": "r²SCAN, with Löwdin's projections of the states", "program": "our DFT code", "known_error": "In our tests on 61 crystals, our DFT code and VASP agreed within 0.05 eV on a centre and 1 point on a share nine times in ten, but another choice of orbitals often changes a share by 10 to 60% of itself, and typically moves a centre by 0.1 eV, or by 0.3 for an early metal's d and 0.7 for a metal's p."}, "notes": ["Our DFT code projects the states on free atoms' orbitals, made orthogonal by Löwdin's method, and our own script averages over energy, so counts and shares are approximate.", "A shell's centre is the mean energy of the middle 80% of its filled states, over all its element's atoms, and its marks are the means around their 10% and 90% points. Its count includes its share of the bonds, so a formally empty shell has one too.", "Energies are from the Fermi level, and states are counted down to −12 eV, or −17 for Ga 4s and Ga 4p. A shell may have gaps between its marks, so its centre is a mean and needn't be a level. Weight in a distant band can pull a mark far out, and the centre too.", "Densities of states are of both spins, and are converged to about 5%, except beside narrow peaks and in dips. Those at the Fermi level are averaged over about 0.1 eV, so beside a steep edge they take in its tail.", "The rest of the states lies in shells that aren't named, such as most elements' outer s, or in no orbital, as between the atoms. Most metals' empty p shells aren't projected on, so their neighbours' counts and shares take in part of that weight.", "The empty d shell of Sr is projected on for the shares, and not for the counts.", "The d shell of Sr is wide enough to take in part of the neighbours' states, so its weight at the Fermi level can be too high.", "These states are calculated without spin–orbit coupling, which would split Au 5d."], "caution": "The crystal's structure or ground state is in some doubt; see the notes after the results.", "values": {"filled_shells": {"Au 5d": {"electrons_per_atom": 9.7, "centre_eV": -4.81, "lower_mark_eV": -5.5, "upper_mark_eV": -4.1}, "Ga 4s": {"electrons_per_atom": 1.3, "centre_eV": -6.32, "lower_mark_eV": -8.4, "upper_mark_eV": -2.2}, "Ga 4p": {"electrons_per_atom": 2.6, "centre_eV": -2.15, "lower_mark_eV": -6.1, "upper_mark_eV": -0.4}}, "states_at_the_fermi_level_per_eV_per_atom": 0.29, "mean_states_per_eV_per_atom_in_ranges_from_the_fermi_level": {"−1.5 to 0 eV": 0.54, "−0.3 to 0 eV": 0.45, "0 to 0.3 eV": 0.42, "0 to 1.5 eV": 0.44}, "shares_at_the_fermi_level_percent": {"Ga 4p": 57, "Sr 4d": 26, "Ga 4s": 4, "Au 5d": 4, "the rest": 9}, "states_at_the_fermi_level_per_eV_per_atom_of_its_element": {"Sr 4d": 0.23, "Au 5d": 0.062, "Ga 4s": 0.023, "Ga 4p": 0.33}}, "structure": {"cell": {"a": 4.528, "b": 4.369, "c": 7.765}, "sites": [["Sr", "1a", 0, 0, 0], ["Sr", "1b", 0, 0.5, 0.4965], ["Au", "1c", 0.5, 0, 0.3359], ["Ga", "1c", 0.5, 0, 0.6709], ["Ga", "1d", 0.5, 0.5, 0.1585], ["Ga", "1d", 0.5, 0.5, 0.8306]], "relaxed_in": "r²SCAN", "starting_structure": "a calculated one from the Alexandria database"}, "ground_state": {"method": "r²SCAN", "program": "our DFT code", "energy_above_hull_meV_per_atom": 18, "magnetic_order": "antiferromagnetic"}, "notes_on_the_results": {"notes": ["Within 1.5 eV of the Fermi level the density of states, per eV and atom and averaged over about 0.1 eV, is highest (0.67) at −0.60 eV. It stays above half of that from −1.83 to −0.08 eV, which reaches beyond those 1.5 eV. Within 1.5 eV of the Fermi level it is lowest (0.29) at the Fermi level.", "The remaining notes are on the crystal's structure and ground state.", "Only some starts reach its moments, and DFT often gives such a metal moments that the real one lacks, so this one's may not be real."]}, "run_times": {"this_property": ["Our DFT code, r²SCAN single point with density of states, 2 runs (12 atoms, 200 k-points, 1,215-point k-mesh for the density of states, spin-polarised): 97 to 99 s each on 16 vCPUs (AMD EPYC).", "Of these, the runs added for the analysis of the shells (methods run: r²SCAN) used 26 vCPU-minutes.", "Of these, the runs added for the analysis of the Fermi level (methods run: r²SCAN) used 26 vCPU-minutes.", "A calculation may also rest on runs that weren't added for it."]}}